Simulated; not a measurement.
{"material": "amorphous Zr₅₁Hf₂₆Ta₂₃ oxide", "family": "amorphous high-κ oxides", "design": {"base": "Zr", "second": "Ta", "second_percent": 23, "third": "Hf", "third_percent": 26, "fourth": null, "fourth_percent": 0, "nitrogen": 0}, "nominal_atomic_percent": {"Hf": 8.35, "O": 67.9, "Ta": 7.38, "Zr": 16.37}, "method": "One cell of this glass, which learned potentials quenched from the melt and DFT then relaxed. One cell's values scatter about the glass's. Springs kept the hot anions from pairing. So fast a quench leaves more disorder than a real glass has, and the composition may really crystallise or unmix. VASP then calculated the cells in r²SCAN+rVV10 at one k-point, without spin. A cell counts as relaxed if no force is over 0.15 eV/Å. A learned potential proposes how the ions follow a strain or a field, and directions in which it slides are pinned. That can leave one cell's modulus a fifth too high. The moduli are Voigt's averages, an upper bound. Neighbours are counted within 1.32 times the cation's usual distance to its three nearest anions, and their means are over the cations. The mean bond length averages each kind of bond's median. The formation energy is from the elements' crystals and molecules, whose runs had their own cutoff and k-meshes, with no correction. The electrons' responses are plain r²SCAN's. The spectrum is of independent electrons on a finer mesh, with the empty bands raised by HSE06's shift. Tauc's line is fitted where α is 30,000 to 200,000 per cm, and no gap is given where it ends well below the cells' lowest transitions. The index is at 633 nm, from ε∞ in a finite field, with that spectrum's dispersion.", "check_against_measurements": {"summary": "Against measurements on dense films and bulk glasses of oxides and oxynitrides, this method's mean error, and its root-mean-square error in a change, were: density 1% low and 5% (45 cases); Young's modulus 18% low and 21% (29 cases); index 1% high and 3% (34 cases); dielectric constant κ 3% low and 37% (76 cases); Tauc gap 13% low and 23% (31 cases, and 1 with no value). Over amorphous materials of all sorts, they were 1% high and 2% for 50 bond lengths, and 1% high and 13% for 53 coordination numbers. No formation energy or thermal conductivity was compared.", "properties": {"density": {"bar": "met", "least_change_taken_as_resolved": "12%"}, "Young's modulus": {"bar": "missed, with an error in a change of 21% (23% among films), against a bar of 11% and 64% for predicting no change", "least_change_taken_as_resolved": "26%"}, "refractive index": {"bar": "missed, with an error in a change of 4.1% among films, against a bar of 3.5% and 19% for predicting no change", "least_change_taken_as_resolved": "7%"}, "dielectric constant κ": {"bar": "missed, with an error in a change of 37% (45% among films), against a bar of 15% and 90% for predicting no change", "least_change_taken_as_resolved": "57%"}, "Tauc gap": {"bar": "missed, with an error in a change of 23%, against a bar of 9% and 39% for predicting no change", "least_change_taken_as_resolved": "26%"}, "mean bond length": {"bar": "missed, with an error in a change of 2.7% among films, against a bar of 2% and 22% for predicting no change", "least_change_taken_as_resolved": "4%"}, "mean coordination number": {"bar": "missed, with an error in a change of 13% (15% among films), against a bar of 10% and 69% for predicting no change", "least_change_taken_as_resolved": "17%"}}}, "known_limit": "In the comparison with measurements, five of nine films with much La or Zr had a calculated κ of 1.6 to 1.8 times the measured one, though two of LaLuO₃ had a third too little. So a rise in κ that comes from adding either may not be real.", "atoms_in_the_cell": {"Hf": 9, "O": 67, "Ta": 6, "Zr": 17}, "density_g_per_cm3": 7.55, "youngs_modulus_gpa": 136.678, "mean_coordination": 6.656, "mean_bond_length_angstrom": 2.125, "formation_energy_ev_per_atom": -3.561, "static_dielectric_constant": 23.434, "refractive_index": 2.218, "tauc_gap_ev": 4.792, "bulk_modulus_gpa": 135.155, "shear_modulus_gpa": 51.327, "electronic_dielectric_constant": 4.744, "hse06_gap_between_levels_at_gamma_ev": 4.482, "failures": [], "structure_from_the_learned_potential": {"cubic_cell_side_angstrom": 10.574, "positions_angstrom": {"Hf": [[2.092, 1.172, 0.008], [1.699, 6.705, 10.242], [7.667, 1.993, 9.255], [1.656, 3.596, 7.849], [7.829, 10.248, 3.326], [0.242, 3.967, 0.349], [2.066, 9.063, 2.054], [4.788, 10.251, 8.202], [4.774, 2.805, 7.448]], "O": [[4.938, 4.94, 6.865], [0.893, 1.82, 6.854], [9.099, 9.077, 2.278], [0.556, 10.542, 9.745], [1.03, 0.182, 1.639], [0.241, 7.146, 5.972], [10.571, 5.949, 0.75], [4.621, 4.521, 4.081], [9.499, 6.395, 3.721], [0.567, 5.001, 8.988], [5.993, 4.045, 1.269], [5.743, 1.403, 8.618], [8.51, 1.016, 7.587], [0.27, 7.575, 8.768], [9.054, 1.001, 2.102], [8.47, 3.541, 7.805], [4.756, 7.823, 3.014], [2.394, 5.514, 7.205], [3.67, 10.309, 1.252], [9.965, 3.767, 2.359], [6.486, 3.128, 6.275], [6.687, 1.87, 0.503], [3.667, 9.965, 4.368], [1.372, 8.212, 3.694], [5.98, 6.61, 8.237], [1.346, 2.577, 1.51], [6.153, 3.903, 8.937], [8.928, 3.141, 10.501], [6.201, 9.862, 1.969], [4.661, 8.727, 6.873], [6.87, 9.705, 7.859], [7.953, 5.414, 1.442], [8.258, 6.019, 8.602], [3.553, 7.082, 5.457], [0.145, 4.32, 6.401], [5.926, 6.943, 0.737], [0.604, 0.187, 4.442], [9.056, 8.918, 4.771], [5.438, 9.025, 9.819], [3.182, 7.788, 0.905], [0.733, 8.313, 0.796], [6.805, 1.602, 3.089], [8.344, 0.733, 5.13], [3.685, 6.009, 9.546], [10.087, 9.663, 6.983], [4.367, 2.186, 3.21], [7.22, 4.264, 3.57], [4.238, 0.962, 6.583], [2.181, 4.718, 0.511], [2.988, 0.2, 8.996], [6.609, 9.361, 4.933], [3.757, 2.439, 0.705], [1.767, 4.911, 3.844], [7.38, 7.342, 3.071], [8.555, 8.172, 10.496], [1.059, 2.557, 9.54], [8.369, 0.281, 9.989], [3.049, 3.129, 6.21], [2.687, 8.083, 8.742], [4.057, 5.218, 1.825], [1.962, 2.287, 3.959], [8.372, 5.495, 5.979], [3.453, 3.36, 8.83], [8.171, 7.91, 6.885], [9.686, 2.8, 4.527], [6.14, 6.775, 5.17], [1.913, 9.629, 6.339]], "Ta": [[0.487, 8.878, 5.201], [6.942, 4.95, 7.509], [4.766, 8.542, 4.85], [7.939, 7.146, 4.95], [5.001, 8.497, 1.084], [8.236, 9.943, 6.513]], "Zr": [[3.17, 5.124, 5.351], [5.226, 1.183, 1.661], [1.218, 9.383, 8.286], [5.999, 5.754, 2.525], [5.968, 2.985, 4.339], [9.654, 10.005, 0.538], [9.508, 2.363, 6.456], [7.289, 7.973, 8.944], [4.386, 4.398, 10.468], [10.356, 4.736, 4.304], [10.046, 6.085, 7.587], [0.191, 1.697, 3.017], [2.958, 3.621, 2.483], [2.419, 1.05, 5.487], [7.863, 3.263, 1.679], [9.068, 7.012, 1.642], [3.973, 6.851, 7.701]]}}, "structure_relaxed_by_dft": {"cubic_cell_side_angstrom": 10.534, "positions_angstrom": {"Hf": [[2.098, 1.175, 0.007], [1.706, 6.706, 10.213], [7.64, 1.985, 9.24], [1.64, 3.574, 7.82], [7.794, 10.172, 3.294], [0.241, 3.968, 0.345], [2.088, 9.045, 2.062], [4.768, 10.209, 8.151], [4.753, 2.788, 7.438]], "O": [[4.921, 4.909, 6.833], [0.884, 1.791, 6.82], [9.129, 9.046, 2.278], [0.543, 0.014, 9.699], [1.049, 0.19, 1.636], [0.215, 7.108, 5.94], [0.017, 5.95, 0.758], [4.606, 4.482, 4.065], [9.414, 6.368, 3.74], [0.58, 4.996, 8.967], [5.966, 3.996, 1.332], [5.717, 1.388, 8.601], [8.466, 1.007, 7.567], [0.267, 7.566, 8.731], [9.011, 0.996, 2.077], [8.448, 3.532, 7.812], [4.736, 7.785, 2.979], [2.372, 5.494, 7.178], [3.672, 10.27, 1.212], [9.944, 3.769, 2.364], [6.482, 3.105, 6.287], [6.678, 1.86, 0.512], [3.615, 9.906, 4.277], [1.342, 8.142, 3.653], [5.961, 6.597, 8.169], [1.335, 2.572, 1.492], [6.115, 3.883, 8.943], [8.907, 3.127, 10.479], [6.193, 9.814, 1.942], [4.635, 8.69, 6.816], [6.818, 9.657, 7.806], [7.919, 5.39, 1.48], [8.225, 6.005, 8.612], [3.515, 7.051, 5.419], [0.125, 4.296, 6.382], [5.931, 6.894, 0.701], [0.603, 0.171, 4.405], [9.014, 8.896, 4.741], [5.406, 8.974, 9.754], [3.179, 7.748, 0.906], [0.772, 8.319, 0.765], [6.784, 1.569, 3.09], [8.286, 0.743, 5.103], [3.677, 6.002, 9.513], [10.049, 9.626, 6.942], [4.341, 2.161, 3.218], [7.217, 4.242, 3.61], [4.256, 0.953, 6.524], [2.192, 4.703, 0.536], [2.966, 0.223, 8.934], [6.576, 9.312, 4.927], [3.751, 2.434, 0.699], [1.759, 4.901, 3.832], [7.361, 7.401, 3.03], [8.544, 8.145, 10.466], [1.053, 2.562, 9.504], [8.302, 0.243, 9.94], [3.034, 3.101, 6.197], [2.682, 8.077, 8.709], [4.061, 5.228, 1.822], [1.935, 2.305, 3.947], [8.281, 5.468, 5.989], [3.433, 3.36, 8.806], [8.14, 7.872, 6.847], [9.648, 2.78, 4.503], [6.083, 6.722, 5.037], [1.92, 9.58, 6.3]], "Ta": [[0.49, 8.837, 5.164], [6.918, 4.926, 7.505], [4.73, 8.489, 4.821], [7.906, 7.127, 4.921], [4.996, 8.442, 1.065], [8.193, 9.911, 6.482]], "Zr": [[3.169, 5.082, 5.336], [5.207, 1.184, 1.659], [1.205, 9.383, 8.249], [5.984, 5.739, 2.572], [5.965, 2.944, 4.349], [9.629, 9.982, 0.533], [9.453, 2.346, 6.43], [7.255, 7.948, 8.934], [4.387, 4.394, 10.444], [10.32, 4.716, 4.284], [10.003, 6.075, 7.577], [0.187, 1.688, 2.998], [2.943, 3.629, 2.47], [2.425, 1.041, 5.442], [7.84, 3.244, 1.705], [9.035, 7.0, 1.633], [3.939, 6.828, 7.675]]}}, "run_times": ["melt and quench on the learned potential PET-MAD-S 1.6 (with VASP's single points, to correct its pressure), 6 runs (99 to 100 atoms): 6,389 to 7,839 s each on 4 vCPUs (AMD EPYC).", "r²SCAN+rVV10 relaxation in VASP, 6 runs (99 to 100 atoms): 456 to 2,098 s each on 16 vCPUs (AMD EPYC).", "r²SCAN response to a field in VASP, 4 runs (99 to 100 atoms): 1,961 to 2,355 s each on 16 vCPUs (AMD EPYC).", "r²SCAN+rVV10 force constants in VASP, 4 runs (99 to 100 atoms): 491 to 832 s each on 16 vCPUs (AMD EPYC, Intel Xeon).", "r²SCAN+rVV10 elastic constants in VASP, with no result: 1,057 s on 16 vCPUs (AMD EPYC).", "HSE06 levels in VASP, 4 runs (99 to 100 atoms): 148 to 359 s each on 16 vCPUs (AMD EPYC).", "r²SCAN optical spectrum in VASP, 4 runs (99 to 100 atoms): 478 to 1,017 s each on 16 vCPUs (AMD EPYC).", "r²SCAN+rVV10 elastic constants in VASP, 5 runs (99 to 100 atoms): 684 to 1,179 s each on 16 vCPUs (AMD EPYC, Intel Xeon)."]}